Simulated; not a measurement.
{"formula": "NiGa2MoO6", "space_group": "C2/c", "property": "refractive index and optical absorption", "method": {"name": "r²SCAN+U by independent particles, moved to HSE06's gap, without excitons, local fields, phonons or spin–orbit coupling", "program": "dft", "known_error": "We have no test on magnets, and in our tests on 54 other crystals with direct gaps over 1.2 eV, it missed the refractive index measured below the gap by 3% on average."}, "notes": ["In a magnet one shift for all transitions is crude, and those within an ion's own shell, which colour many such crystals, are missing. Its magnetic order, with its orbitals, has less symmetry than the given structure, and so adds to any difference between polarisations. Domains, or warmth, would average that part out.", "The onsets share the error of HSE06's gap. In our tests on 44 magnetic insulators of 3d metals, HSE06 missed the measured gap, mostly an edge of absorption, by 0.7 eV on average, and was usually too wide.", "The remaining notes are on the crystal's structure and ground state.", "The gap in r²SCAN+U may be too narrow, but a U on Mo or W can also open a gap in a crystal that is really a metal.", "r²SCAN+U can choose the wrong magnetic order, or give one to a crystal that really has none."], "caution": "Some of these results are doubtful; see the notes after them.", "values": {"refractive_index_at_long_wavelengths": 2.09, "electronic_permittivity": 4.38, "refractive_index_at_589_nm": 2.2, "refractive_index_at_589_nm_by_polarisation": {"at 25° from a": 2.1, "at 20° from b": 2.12, "at 25° from c": 2.36}, "birefringence_at_long_wavelengths": 0.173, "birefringence_at_589_nm": 0.263, "abbe_number": null, "onset_of_direct_absorption_at_1_per_μm_eV": 2.24, "onset_above_band_gap_eV": 0.17, "onset_of_direct_absorption_at_10_per_μm_eV": 3.29, "direct_absorption_at_589_nm_per_μm": 0.13, "efficiency_of_an_ideal_solar_cell_0.5_μm_thick_by_direct_absorption_percent": 9.9}, "structure": {"cell": {"a": 9.694, "b": 8.983, "c": 5.239, "beta": 100.25}, "sites": [["Ni", "4e", 0, 0.0857, 0.25], ["Ga", "8f", 0.1931, 0.4062, 0.3062], ["Mo", "4e", 0, 0.7346, 0.25], ["O", "8f", 0.1101, 0.2534, 0.1059], ["O", "8f", 0.1136, 0.0927, 0.6258], ["O", "8f", 0.1353, 0.4196, 0.6254]], "relaxed_in": "r²SCAN+U (U = 2.4 eV on Ni and 2.7 eV on Mo)", "starting_structure": "a calculated one from the Alexandria database"}, "ground_state": {"method": "r²SCAN+U", "program": "dft", "energy_above_hull_meV_per_atom": 62, "magnetic_order": "antiferromagnetic", "kind_of_order_is_decided_in_this_method": false}, "notes_on_the_results": {"notes": ["Every transition is moved up by 0.30 eV, which makes the least direct gap 2.09 eV, as in HSE06. That is also its band gap, to within 0.02 eV.", "The transition across r²SCAN+U's least direct gap is forbidden or nearly so: its Kane energy 2|p|²/m is under 0.01 eV. No transition at that point up to 3.0 eV higher has a mean Kane energy of 1 eV.", "Some polarisation reaches 1 per μm at 2.18 eV, and each has done so by 3.09 eV. But they don't all reach it at once until 3.31 eV.", "Up to 9 eV, the mean ε₂, smoothed by 0.1 eV, has peaks of 0.15 at 2.3 eV, 0.94 at 3.3 eV, 1.7 at 4.4 eV and 4.3 at 7.9 eV.", "Light of 589 nm lies above the direct gap, so the index there is the real part of a complex one, which we haven't tested and which can change fast with the wavelength. The mean index rises by 0.0696 from 656 to 486 nm, for an Abbe number of 17.2, which doesn't count, since the crystal absorbs at or near those wavelengths.", "Sunlight (AM1.5G) offers 13.0 mA/cm² above the band gap of 2.07 eV, of which a film 500 nm thick on a mirror, with no reflection at its front, absorbs 6.1. With only the radiative loss of a perfect absorber with that gap, a film's efficiency would be 9.9%.", "HSE06 can hold up moments and open a false gap in a compound of a 4d or 5d metal that is really a metal, as many ruthenates and molybdates are.", "The remaining notes are on the crystal's structure and ground state.", "The magnetic order is undecided, since the lowest states are too close to rank with confidence.", "In rougher runs, whose k-points may differ, another magnetic order lies only 0.7 meV per Ni or Mo atom above the one that is given, and has a gap in r²SCAN+U that is about 0.3 eV narrower.", "In its magnetic order, a distortion strains the crystal by up to 0.3% and shifts atoms by up to 0.01 Å, which is averaged out in the structure that is given."]}, "run_times": {"this_property": ["HSE06 single point with band energies, 2 runs (40 atoms, 3×3×3 k-mesh, bands at 8 k-points, spin-polarised): 2.0 min each on 32 vCPUs (AMD EPYC).", "PBEsol+U single point, 2 runs (40 atoms, 8 k-points, spin-polarised): 20 to 21 s each on 4 vCPUs (AMD EPYC).", "PBEsol+U search for the lowest filling of the orbitals (40 atoms, 8 k-points, spin-polarised, light settings): 2.4 min on 16 vCPUs (AMD EPYC).", "r²SCAN+U single point with independent-particle optics (40 atoms, 128 k-points, 332 bands, k·p interpolation between the k-points, spin-polarised): 7.5 min on 16 vCPUs (AMD EPYC).", "r²SCAN+U single point with independent-particle optics (40 atoms, 128 k-points, 1 k-point for the optics, 94 empty bands, spin-polarised): 3.0 min on 16 vCPUs (AMD EPYC).", "Together these used 5.6 vCPU-hours."]}}